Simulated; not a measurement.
{"formula": "BaAgScS3", "space_group": "P2_1/m", "property": "lattice thermal conductivity", "of": {"temperature_K": 600}, "method": {"name": "the phonons' Boltzmann equation with three-phonon, four-phonon and isotope scattering, and wave-like tunnelling between branches, on forces from r²SCAN", "program": "The DFT code, phono3py 4.13 and FourPhonon 1.3, with our own scripts for the force constants", "known_error": "In our tests near 300 K, some in PBEsol, crystals that were too anharmonic for this method or had imaginary modes came out at 0.3 to 4 times the measured value."}, "notes": ["The crystal is taken as perfectly ordered, and any mixing of its elements on one kind of site, as in a solid solution, would usually lower the conductivity, and greatly if their masses differ widely.", "An element's sites are numbered in the order in which the structure lists them.", "Wavevectors q are in the reciprocal axes of the conventional cell.", "The remaining notes are on the crystal's structure and ground state.", "r²SCAN puts Cu's and Ag's filled d levels too high, so such a compound's gap is typically 0.6 to 1.1 eV too narrow, and can close."], "caution": "Some of these results are doubtful; see the notes after them.", "values": {"conductivity_W_per_m_K": null}, "structure": {"cell": {"a": 8.046, "b": 4.003, "c": 9.129, "beta": 107.89}, "sites": [["Ag", "2e", 0.0951, 0.25, 0.0954], ["Ba", "2e", 0.2246, 0.25, 0.756], ["Sc", "2e", 0.6778, 0.25, 0.6514], ["S", "2e", 0.111, 0.25, 0.3723], ["S", "2e", 0.542, 0.25, 0.3586], ["S", "2e", 0.731, 0.25, 0.9525]], "relaxed_in": "r²SCAN", "starting_structure": "a calculated one from the Open Quantum Materials Database"}, "ground_state": {"method": "r²SCAN", "program": "dft", "energy_above_hull_meV_per_atom": 25, "magnetic_order": "none"}, "notes_on_the_results": {"notes": ["The conductivity isn't settled, since at 600 K the calculated widths of its phonons are on average 12.4% of their frequencies, and we trust this perturbation theory only up to 8%. Without four-phonon scattering, whose calculated rates are unsure once they are so high, the mean width would be 7.4%. The fitted force constants give no imaginary phonon.", "The solution itself came to 0.74 W/(m K), as a mean over directions. That and the figures below may be far off, and count as no values. In our tests, crystals that were too anharmonic mostly came out at 0.4 to 0.9 times their measured conductivities, but CuI at 4 times. The force constants were fitted to the forces in 118 randomly displaced supercells, with Born charges found by perturbation theory with r²SCAN.", "By direction, the solution came to 0.56 W/(m K) along a, 0.98 along b and 0.63 along c, and its principal values are 0.55, 0.67 and 0.98. The lowest lies 17° from a.", "The heat capacity is 1.75 MJ/(m³ K). In displacements as large as classical thermal motion's, the cubic forces are 28% of the harmonic ones. The strongest bonds set that figure, which says little of a loosely held atom. Over all the modes, most of which carry little heat, the phonons' widths are on average 12.4% of their frequencies, and would be 7.4% without four-phonon scattering. Four-phonon collisions make 24% of the scattering of those that carry the heat.", "Half of the heat is carried by phonons below 32 cm⁻¹, and nine tenths below 157, in a spectrum that reaches 348. Half is carried by free paths of over 18 nm, in modes that hold 0.25% of the heat capacity. Half is carried by phonons that are faster than 2.5 km/s, and half by those that live longer than 7.2 ps. These medians follow whichever modes still carry the heat, so more scattering can raise them.", "By frequency, in steps of 25 cm⁻¹ from zero, the shares of the heat are 33, 37, 5, 5, 3, 4, 4, 1, 1 and 1%, with 5% above 250. By branch, counted from the lowest at each wavevector, the first 6 carry 26, 18, 26, 2, 1 and 1%, and the other 30 together 26%.", "These are the 8 modes with the largest shares of the heat on this mesh of 735 wavevectors, each with its number of equivalent wavevectors, its frequency, speed and lifetime, and their joint share: branch 3 at q = (0, 1/15, 0), ×2, 27 cm⁻¹, 4.6 km/s, 16 ps, 4.9%; branch 1 at q = (0, 0, 1/7), ×2, 13 cm⁻¹, 2.7 km/s, 44 ps, 4.4%; branch 2 at q = (0, 0, 1/7), ×2, 15 cm⁻¹, 2.6 km/s, 39 ps, 3.7%; branch 3 at q = (1/7, 0, 0), ×2, 21 cm⁻¹, 3.3 km/s, 22 ps, 3.7%; branch 1 at q = (1/7, 0, 0), ×2, 17 cm⁻¹, 2.6 km/s, 33 ps, 3.5%; branch 1 at q = (0, 1/15, 0), ×2, 15 cm⁻¹, 2.6 km/s, 34 ps, 3.3%; branch 3 at q = (0, 1/15, 1/7), ×4, 36 cm⁻¹, 4.1 km/s, 7.9 ps, 3.2%; branch 3 at q = (1/7, 0, −1/7), ×2, 30 cm⁻¹, 3.9 km/s, 12 ps, 2.9%. The modes nearest Γ also stand for the longer waves that the mesh misses, so their shares, and those of the lowest frequencies, depend on the mesh. The four-phonon rates are sampled at random, so the lifetime and share of a mode that is scattered mostly that way can be far off.", "It would be 30% higher without four-phonon scattering, the same with one isotope of each element, and the same by relaxation times. Tunnelling between modes gives 32% of it, or 0.23 W/(m K), which is left out of the shares of the heat above. Our own correction for the longest sound waves, which phono3py's mesh samples poorly, gives 13% of the conductivity. In grains of 100 nm, whose walls scatter every phonon, it is 0.62 W/(m K), or 84% as much. That includes 0.23 W/(m K) of tunnelling, which was calculated again with the walls' scattering added to the modes' widths. Of the heat in those grains, tunnelling aside, half is carried below 37 cm⁻¹ and nine tenths below 180, and the lowest three branches carry 62%. With tunnelling, the conductivity within such a grain is 0.45 W/(m K) along a, 0.87 along b and 0.51 along c. Tunnelling isn't calculated again for the mean values without four-phonon scattering and with one isotope of each element, but is held at 0.23 W/(m K).", "By the fitted force constants, the lowest optical mode at Γ is 48 cm⁻¹, with 49% of its kinetic energy on Ag, 37% on Ba and 10% on S; and the lowest mode of the waves that double the cell, at q = (1/2, 0, 1/2), is 24 cm⁻¹, with 51% of its kinetic energy on Ag, 26% on S (15% on S3), 12% on Sc and 11% on Ba. Under 40 cm⁻¹ the fit can be off by tens of cm⁻¹, and can hide a weak instability. A mode can be low because its atoms are heavy, so these shares needn't show which atom is held most loosely.", "At 600 K its phonons are strongly damped. Heat then also shifts their frequencies, which is left out, and can change the value by a third or more.", "A separate calculation of its harmonic spectrum, by frozen waves, found no imaginary mode at its own wavevectors."]}, "run_times": {"this_property": ["Drawing of randomly displaced supercells: 2 s on 4 vCPUs (Intel Xeon).", "r²SCAN single point, 92 runs: from 6 s (48 atoms, 2×2×2 k-mesh) to 35 s (60 atoms, 18 k-points) on 16 vCPUs, summing to 22 min.", "r²SCAN single point, 30 runs: from 14 s to 31 s (both of those: 36 atoms, 2×2×2 k-mesh) on 4 vCPUs (AMD EPYC), summing to 14 min.", "r²SCAN DFPT permittivity and Born charges with their ground state (12 atoms, 80 k-points, further k-points of its own for the field's response): 54 s on 16 vCPUs (AMD EPYC).", "phono3py and FourPhonon, phonon Boltzmann transport with three-phonon scattering and randomly sampled four-phonon processes, after a fit of force constants to given forces (12 atoms, 735 three-phonon q-points): 5.5 min on 16 vCPUs (AMD EPYC).", "Together these used 8.6 vCPU-hours."]}}